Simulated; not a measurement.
{"formula": "Sr3Cu2O6", "space_group": "I4/mmm", "property": "Bader charges", "method": {"name": "r²SCAN, with Bader's analysis of the density", "program": "our DFT code", "known_error": "In our tests on over 100 crystals, our DFT code's and VASP's mean charges of an element differed by 0.01 e in the median, and by about 0.3 e at most, in perchlorates, where our DFT code's match a calculation with all the electrons."}, "notes": ["A Bader charge is not an oxidation state: in a salt it's usually smaller, and in an alloy it also counts how the atoms share the space.", "Our own script averages the atoms' charges, and gives any maximum of the density on a bond between two like atoms of a non-metal or metalloid to those atoms.", "Electrons between the atoms, as in an electride, count as an atom's unless the density has a maximum there.", "The remaining notes are on the crystal's structure and ground state.", "Without a U, r²SCAN can turn an insulating oxide or halide with moments into a metal.", "r²SCAN can give a metal moments that are too large, or that the real one lacks, and can choose the wrong order."], "values": {"mean_charges_e": {"Sr": 1.6, "Cu": 1.27, "O": -1.22}, "mean_basin_volumes_Å3": {"Sr": 15.9, "Cu": 9.2, "O": 13.4}}, "structure": {"cell": {"a": 3.844, "c": 19.873}, "sites": [["Sr", "2a", 0, 0, 0], ["Sr", "4e", 0, 0, 0.1791], ["Cu", "4e", 0, 0, 0.401], ["O", "4e", 0, 0, 0.3035], ["O", "8g", 0, 0.5, 0.0861]], "relaxed_in": "r²SCAN", "starting_structure": "a calculated one from the Alexandria database"}, "ground_state": {"method": "r²SCAN", "program": "our DFT code", "energy_above_hull_meV_per_atom": 62, "magnetic_order": "antiferromagnetic"}, "run_times": {"this_property": ["Our DFT code, r²SCAN single point with Bader charges (22 atoms, 320 k-points, spin-polarised): 42 s on 16 vCPUs (AMD EPYC)."]}}